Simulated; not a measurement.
{"formula": "Li5MnCl8", "space_group": "Cmmm", "property": "relaxed structure and formation energy", "method": {"name": "r²SCAN+U (U = 1.7 eV on Mn)", "program": "dft", "known_error": "On oxides and halides with a U in our tests, it missed measured formation enthalpies by 0.03 eV per atom and volumes by 1% on average. Its competing phases and elements may have used any of our builds. Put on one zero, their energies agreed within 0.13 meV per atom in nine of ten, but about one magnetic run in fifty ended in another state."}, "notes": ["A learned potential took the relaxation's first steps, and DFT finished it. No distortion of lower symmetry was looked for, except any that an order of spins or orbitals brings, so the crystal may be unstable against one.", "The hull is built from a list of measured and predicted phases of these elements, in the same method. Most of those were relaxed by a learned potential and then loosely by DFT, which in a few left the potential's cell as it was.", "The energies of the metals with a U, and of O₂, F₂ and Cl₂, each have a shift that is fitted to measured formation enthalpies.", "A label such as Li1 counts that element's sites, in the structure's order.", "The formation energy is relative to bcc Li, Mn's fitted energy and Cl₂'s fitted energy.", "Our list of phases has no other structure of this formula, so none was compared.", "Its gap is called direct or indirect in the zone of the magnetic cell, which is twice as large as the crystal's primitive cell and folds its bands.", "In our tests on five chlorides and bromides, the gap in r²SCAN with a U was up to 1.5 eV too narrow.", "r²SCAN+U can choose the wrong magnetic order, or give one to a crystal that really has none."], "caution": "Some of these results are doubtful; see the notes after them.", "structure": {"cell": {"a": 7.12, "b": 10.662, "c": 7.11}, "sites": [["Li", "2a", 0, 0, 0], ["Li", "8m", 0.25, 0.25, 0.2429], ["Mn", "2d", 0, 0, 0.5], ["Cl", "4i", 0, 0.243, 0], ["Cl", "4j", 0, 0.242, 0.5], ["Cl", "8o", 0.231, 0, 0.2685]], "relaxed_in": "r²SCAN+U (U = 1.7 eV on Mn)", "before_relaxation": {"source": "a calculated one, made by putting other elements into a structure from the Materials Project or the Crystallography Open Database and relaxing it with the learned potential PET-OMat", "space_group": "Cmmm", "cell": {"a": 7.203, "b": 10.862, "c": 7.109}, "sites": [["Li", "2a", 0, 0, 0], ["Li", "8m", 0.25, 0.25, 0.2435], ["Mn", "2d", 0, 0, 0.5], ["Cl", "4i", 0, 0.2411, 0], ["Cl", "4j", 0, 0.2397, 0.5], ["Cl", "8o", 0.2275, 0, 0.2707]]}}, "values": {"formation_energy_eV_per_atom": -1.828, "energy_above_hull_meV_per_atom": 4, "band_gap_eV": 0.86, "gap_is_direct": true, "least_direct_gap_eV": 0.86, "density_g_per_cm3": 2.3, "volume_Å3_per_atom": 19.28, "magnetic_order": "antiferromagnetic", "kind_of_order_is_decided_in_this_method": true, "net_moment_μB_per_formula_unit": 0.0, "dimensions_of_bonding": 3, "is_polar": false, "nearest_neighbours_Å": {"Mn–Cl": 2.33, "Li–Cl": 2.48}, "neighbours": {"Li1": "6 Cl (4 at 2.52 and 2 at 2.59 Å) [LiCl₆ octahedron, angles 81 to 99°]", "Li2": "6 Cl (2 at 2.48, 2 at 2.55 and 2 at 2.68 Å) [LiCl₆ octahedron, angles 83 to 97°]", "Mn": "6 Cl (4 at 2.33 and 2 at 2.58 Å) [MnCl₆ octahedron, uneven bonds]", "Cl1": "5 Li (4 at 2.48 and 1 at 2.59 Å)", "Cl2": "4 Li at 2.55 Å and 1 Mn at 2.58 Å", "Cl3": "1 Mn at 2.33 Å and 3 Li (1 at 2.52 and 2 at 2.68 Å)"}, "shortest_distances_of_other_pairs_Å": {"Li–Li": 3.45, "Li–Mn": 3.56}, "lowest_mixture_of_other_formulas": [{"formula": "LiCl", "space_group": "Fm-3m", "share_of_atoms": 0.571, "formation_energy_eV_per_atom": -2.059, "structure_is_from": "the Materials Project"}, {"formula": "LiMnCl4", "space_group": "P-1", "share_of_atoms": 0.429, "formation_energy_eV_per_atom": -1.53, "structure_is_from": "Alexandria"}], "energy_above_that_mixture_meV_per_atom": 4}, "notes_on_the_results": {"notes": ["Through its 6 Cl, Li1 shares edges with 8 Li and 2 Mn. Through its 6 Cl, Li2 shares edges with 6 Li and 2 Mn, and corners with 6 Li (Li–Cl–Li 170 to 177°). Through its 6 Cl, Mn shares edges with 10 Li.", "The relaxed crystal is itself among the listed phases, one built by analogy with a form of Li₅CrCl₈.", "Occupations of the d shells' natural orbitals, out of 1 for each spin, with U = 1.7 eV on Mn: Mn, majority 1.00 × 3, 0.99, 0.61 and minority 0.24, 0.15, 0.06, 0.05 × 2.", "The electrons with a U may settle in several states, and this is the lowest that a search found in this cell."]}, "run_times": {"relaxation_and_ground_state": ["The learned potential PET-OMat, first guess at the structure, which DFT may not use (14 atoms): 14 s on 4 vCPUs (AMD EPYC).", "r²SCAN+U single point, 8 runs (spin-polarised): from 13 s (14 atoms, 48 k-points) to 65 s (14 atoms, 6×6×6 k-mesh) on 4 vCPUs (Intel Xeon), summing to 3.5 min.", "r²SCAN+U single point, 7 runs (spin-polarised): from 6 s (28 atoms, 32 k-points, light settings) to 22 s (28 atoms, 96 k-points) on 16 vCPUs, summing to 97 s.", "r²SCAN+U search for the lowest filling of the orbitals, 2 runs (spin-polarised, light settings): 10 s (14 atoms, 8 k-points) and 23 s (28 atoms, 9 k-points) on 4 vCPUs (Intel Xeon).", "r²SCAN+U relaxation (14 atoms, 72 k-points, spin-polarised, 6 steps): 44 s on 4 vCPUs (Intel Xeon Platinum 8488C).", "r²SCAN+U single point with band energies, 2 runs (28 atoms, 96 k-points, spin-polarised): 19 s (bands at 56 k-points) and 37 s (bands at 9 k-points) on 16 vCPUs.", "Together these used 61 vCPU-minutes."]}}